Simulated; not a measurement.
{"formula": "Cu2Ga2Se3S", "space_group": "C2", "property": "point defect", "of": {"defect": "Se vacancy", "site": ["Se", "2a", 0, 0.7396, 0]}, "method": {"name": "DD-RSH-CAM supercell at one k-point, with the atoms held where r²SCAN left them after a search in PBEsol, and corrected for its size", "program": "VASP 6.6.1, with our DFT code for the band gap and the permittivities, and pydefect 0.10.1 for the correction", "known_error": "Seven anion vacancies' levels were 0.2 eV from measured ones on average."}, "notes": ["The remaining notes are on the crystal's structure and ground state.", "r²SCAN puts Cu's and Ag's filled d levels too high, so such a compound's gap is typically 0.6 to 1.1 eV too narrow, and can close."], "caution": "Some of these results are doubtful; see the notes after them.", "structure": {"cell": {"a": 12.236, "b": 5.542, "c": 5.526, "beta": 116.53}, "sites": [["Cu", "4c", 0.1177, 0, 0.8518], ["Ga", "4c", 0.1232, 0.4804, 0.3787], ["Se", "2a", 0, 0.7396, 0], ["Se", "4c", 0.2502, 0.735, 0.7568], ["S", "2b", 0, 0.2409, 0.5]], "relaxed_in": "r²SCAN", "starting_structure": "a calculated one from the Open Quantum Materials Database"}, "values": {"host_band_gap_eV": 2.08, "stable_charges": [2, 0, -2], "further_charges_may_be_stable": true, "transition_levels": [{"charges": "+2/0", "above_valence_band_eV": 0.45, "below_conduction_band_eV": 1.63}, {"charges": "0/-2", "above_valence_band_eV": 1.75, "below_conduction_band_eV": 0.32}]}, "ground_state": {"method": "r²SCAN", "program": "our DFT code", "energy_above_hull_meV_per_atom": 4, "magnetic_order": "none"}, "notes_on_the_results": {"notes": ["Charges from +2 to −2 were calculated, in a supercell of 48 atoms whose images lie 10.3 Å apart. There, at one mean-value k-point, away from Γ, VASP relaxed 14 defect structures with PBEsol, and then, with r²SCAN, the best at each charge that the defect held. A relaxation stops, often at its first step in the second functional, once it is predicted to gain under 4 meV more in the first or 8 meV in the second, and that gain is counted. One that runs out of steps may have up to 50 meV left. The size correction (after Kumagai and Oba) uses a static permittivity of 11.0 to 11.8 by axis. Of two sites it is on the one that is lowest at a charge of +2, by 0.04 eV in PBEsol. Its other charges were started only there, and on another site its levels may differ.", "VASP then ran DD-RSH-CAM on five of the defect's structures and on the perfect cell, with the atoms held. Those are the states that were stable in r²SCAN or might become so, and the hybrid hasn't tested any other charge. The valence-band top is the perfect cell's highest level, moved by r²SCAN's step from its k-point to the true top, and the gap of 2.1 eV is DD-RSH-CAM's by our DFT code. DD-RSH-CAM's share of exact exchange falls from 100% at short range to 11% at long range, which is the inverse of the crystal's electronic permittivity, and is half way between at 0.4 Å. In our tests DD-RSH-CAM gives Cu₂O its measured gap, but makes those of CuCl, CuBr and CuI 0.5 to 0.8 eV too wide.", "As the Fermi level rises through the gap, the defect's charge seems to go from +2 to 0, then −2. (+2/0) lies 0.45 eV above the valence-band top and 1.63 eV below the conduction-band bottom. It takes more than one electron at once (negative U), and there the charge +1 lies 1.20 eV higher. (0/−2) lies 1.75 eV above the valence-band top and 0.32 eV below the conduction-band bottom. It takes more than one electron at once (negative U), and there the charge −1 lies 0.14 eV higher.", "Counting from the valence-band top, the study from r²SCAN's energies, in HSE06's gap of 1.5 eV, has (+2/0) at 0.17 eV; (0/−2) at 1.34 eV. That puts (+2/0) 1.36 eV and (0/−2) 0.20 eV below HSE06's conduction-band bottom.", "At a charge of +2, its 2 nearest Cu (at first 2.43 Å away) move about 0.5 Å outwards, and its 2 nearest Ga (at first 2.43 Å away) move about 0.7 Å outwards. At a charge of 0, its 2 nearest Cu (at first 2.43 Å away) move about 0.45 Å outwards, and its 2 nearest Ga (at first 2.43 Å away) move about 0.45 Å inwards. At a charge of −2, its 2 nearest Cu (at first 2.43 Å away) move about 0.85 Å inwards, and its 2 nearest Ga (at first 2.43 Å away) move about 0.5 Å inwards.", "Not every starting structure settled in the search for a distortion that traps an electron at a charge of +2, so a lower state at a charge of +1 may have been missed.", "The study in r²SCAN has these doubts, which the hybrid hasn't tested. A separate search, for the crystal's doping limits, found this defect lower, with a formation energy at the valence-band top of 2.97 eV at a charge of −1, though perhaps on another site. So a stable charge or a level may be missing or wrong here."]}, "run_times": {"this_property": ["Our DFT code, r²SCAN DFPT permittivity and Born charges with their ground state (8 atoms, 245 k-points, further k-points of its own for the field's response): 87 s on 16 vCPUs (AMD EPYC).", "Our DFT code, RPA@r²SCAN dielectric matrix at one q-point with its ground state (8 atoms, 4 k-points, 699 empty bands, 150 eV screening cutoff): 12 s on 16 vCPUs (AMD EPYC).", "Our DFT code, DD-RSH-CAM single point (8 atoms, 5×5×5 k-mesh): 1.8 min on 16 vCPUs (AMD EPYC).", "Our DFT code, r²SCAN single point (8 atoms, 60 k-points): 14 s on 4 vCPUs (AMD EPYC).", "Our DFT code, HSE06 single point (8 atoms, 5×5×5 k-mesh): 1.7 min on 16 vCPUs (AMD EPYC).", "Our DFT code, r²SCAN single point with band energies (8 atoms, 135 k-points, bands at 4 k-points): 16 s on 4 vCPUs (AMD EPYC).", "Our DFT code, r²SCAN DFPT Γ-point phonons, permittivity and Born charges with their ground state (8 atoms, 245 k-points, further k-points of its own for the field's response): 2.4 min on 16 vCPUs (AMD EPYC).", "pydefect, finite-size charge corrections, 22 runs: 1 to 3 s each on 4 vCPUs, summing to 43 s.", "Its runs, timed or not, include those on the perfect crystal, and the semilocal search for the defect's structures."]}}